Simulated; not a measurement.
{"formula": "Ba4Ag4Si2Te9", "space_group": "Pbam", "property": "orbital make-up of the electronic states", "method": {"name": "r²SCAN+rVV10, with Löwdin's projections of the states", "program": "our DFT code", "known_error": "In our tests on 61 crystals, our DFT code and VASP agreed within 0.05 eV on a centre and 1 point on a share nine times in ten, but another choice of orbitals often changes a share by 10 to 60% of itself, and typically moves a centre by 0.1 eV, or by 0.3 for an early metal's d and 0.7 for a metal's p."}, "notes": ["Our DFT code projects the states on free atoms' orbitals, made orthogonal by Löwdin's method, and our own script averages over energy, so counts and shares are approximate.", "A shell's centre is the mean energy of the middle 80% of its filled states, over all its element's atoms, and its marks are the means around their 10% and 90% points. Its count includes its share of the bonds, so a formally empty shell has one too.", "The shares of the highest filled and the lowest empty state are means over any states that are degenerate with them. Those within 0.3 eV can differ, since a flatter band nearby can outweigh that state.", "The empty d shell of Ba is projected on for the shares, and not for the counts.", "The d shell of Ba is wide enough to take in part of the neighbours' states, so its weight in the filled states can be too high.", "These states are calculated without spin–orbit coupling, which would split Ba 5p and Te 5p.", "The remaining notes are on the crystal's structure and ground state.", "r²SCAN+rVV10 puts Cu's and Ag's filled d levels too high, so such a compound's gap is typically 0.6 to 1.1 eV too narrow, and can close."], "caution": "Some of these results are doubtful; see the notes after them.", "values": {"filled_shells": {"Ag 4d": {"electrons_per_atom": 9.9, "centre_eV": -4.41, "lower_mark_eV": -5.3, "upper_mark_eV": -3.0}, "Ba 5p": {"electrons_per_atom": 6.0, "centre_eV": -13.7, "lower_mark_eV": -13.9, "upper_mark_eV": -13.2}, "Si 3p": {"electrons_per_atom": 2.6, "centre_eV": null, "lower_mark_eV": null, "upper_mark_eV": -1.8}, "Te 5s": {"electrons_per_atom": 1.8, "centre_eV": -11.11, "lower_mark_eV": -12.5, "upper_mark_eV": -7.6}, "Te 5p": {"electrons_per_atom": 4.9, "centre_eV": -2.53, "lower_mark_eV": -5.1, "upper_mark_eV": -1.1}}, "shares_within_0.3_eV_of_the_valence_band_top_percent": {"Te 5p": 71, "Ag 4d": 18, "Ba 5d": 3, "Te 5s": 1, "Si 3p": 1, "the rest": 6}, "shares_within_0.3_eV_of_the_conduction_band_bottom_percent": {"Te 5p": 19, "Te 5s": 11, "Ba 5d": 11, "Si 3p": 6, "Ag 4d": 3, "the rest": 51}, "shares_of_the_highest_filled_state_percent": {"Te 5p": 74, "Ag 4d": 18, "Ba 5d": 3, "Te 5s": 1, "Si 3p": 1, "the rest": 3}, "shares_of_the_lowest_empty_state_percent": {"Te 5p": 16, "Te 5s": 12, "Ba 5d": 9, "Si 3p": 6, "Ag 4d": 3, "the rest": 54}}, "structure": {"cell": {"a": 8.658, "b": 13.598, "c": 10.249}, "sites": [["Ag", "4e", 0, 0, 0.1386], ["Ag", "4g", 0.2333, 0.1212, 0], ["Ba", "8i", 0.1186, 0.3246, 0.2407], ["Si", "4h", 0.078, 0.07, 0.5], ["Te", "2c", 0, 0.5, 0], ["Te", "4g", 0.0835, 0.8129, 0], ["Te", "4h", 0.0979, 0.785, 0.5], ["Te", "8i", 0.2448, 0.0632, 0.298]], "relaxed_in": "r²SCAN+rVV10", "starting_structure": "a calculated one from the Open Quantum Materials Database"}, "ground_state": {"method": "r²SCAN+rVV10", "program": "our DFT code", "energy_above_hull_meV_per_atom": 0, "magnetic_order": "none"}, "notes_on_the_results": {"notes": ["Part of Si 3p lies far down, among the s bands, which pull its lower mark down to −11.4 eV, and can pull its centre too, which comes out at −5.15 eV, so neither is given as a value.", "Energies are from the valence-band top, and states are counted down to −12 eV, or −17 for Ba 5p, Si 3p, Te 5s and Te 5p. A shell may have gaps between its marks, so its centre is a mean and needn't be a level. Weight in a distant band can pull a mark far out, and the centre too.", "The highest energy at which Ba 5p holds most of the states is −13.57 eV, and the next band begins 0.75 eV above that.", "The rest of the states lies in shells that aren't named, such as most elements' outer s, or in no orbital, as between the atoms. At the conduction-band bottom it is so large that the named shells are a poor description. Most metals' empty p shells aren't projected on, so their neighbours' counts and shares take in part of that weight."]}, "run_times": {"this_property": ["Our DFT code, r²SCAN+rVV10 single point with density of states, 2 runs (38 atoms, 36 k-points, 168-point k-mesh for the density of states): 4.6 min each on 16 vCPUs (AMD EPYC).", "Of these, the runs added for the analysis of the shells (methods run: r²SCAN+rVV10) used 74 vCPU-minutes.", "Of these, the runs added for the analysis of the band edges (methods run: r²SCAN+rVV10) used 73 vCPU-minutes.", "A calculation may also rest on runs that weren't added for it."]}}